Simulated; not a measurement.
{"formula": "RhSe4", "space_group": "P2_1/c", "property": "relaxed structure and formation energy", "method": {"name": "r²SCAN+rVV10", "program": "dft", "known_error": "On layered crystals in our tests, it missed measured formation enthalpies by 0.08 eV per atom and volumes by 1.9% on average. Its competing phases and elements may have used any of our builds. Put on one zero, their energies agreed within 0.13 meV per atom in nine of ten, but about one magnetic run in fifty ended in another state."}, "notes": ["A learned potential took the relaxation's first steps, and DFT finished it. No distortion of lower symmetry was looked for, except any that an order of spins or orbitals brings, so the crystal may be unstable against one.", "The hull is built from a list of measured and predicted phases of these elements, in the same method. Most of those were relaxed by a learned potential and then loosely by DFT, which in a few left the potential's cell as it was.", "In our tests the cohesive energies of 22 transition metals missed by 0.4 eV per atom on average, and a compound carries its elements' errors in proportion.", "The states at the Fermi level are averaged over about 0.1 eV.", "A label such as Se1 counts that element's sites, in the structure's order.", "The formation energy is relative to fcc Rh and trigonal Se.", "Our list of phases has no other structure of this formula, so none was compared."], "structure": {"cell": {"a": 6.663, "b": 4.92, "c": 6.766, "beta": 89.72}, "sites": [["Rh", "2a", 0, 0, 0], ["Se", "4e", 0.1945, 0.1942, 0.2757], ["Se", "4e", 0.2849, 0.6891, 0.9688]], "relaxed_in": "r²SCAN+rVV10", "before_relaxation": {"source": "a calculated one from the Alexandria database", "space_group": "P2_1/c", "cell": {"a": 7.141, "b": 4.945, "c": 6.835, "beta": 91.36}, "sites": [["Rh", "2a", 0, 0, 0], ["Se", "4e", 0.1851, 0.1982, 0.2792], ["Se", "4e", 0.2686, 0.6862, 0.9794]]}}, "values": {"formation_energy_eV_per_atom": -0.272, "energy_above_hull_meV_per_atom": 75, "cohesive_energy_eV_per_atom": 3.6, "band_gap_eV": 0.0, "states_at_fermi_level_per_eV_per_atom": 0.49, "unenhanced_sommerfeld_coefficient_mJ_per_K2_per_mol_of_atoms": 1.16, "density_g_per_cm3": 6.27, "volume_Å3_per_atom": 22.18, "magnetic_order": "none", "dimensions_of_bonding": 2, "is_polar": false, "nearest_neighbours_Å": {"Se–Se": 2.37, "Rh–Se": 2.45}, "neighbours": {"Rh": "6 Se (2 at 2.45, 2 at 2.47 and 2 at 2.50 Å) [RhSe₆ octahedron, angles 84 to 96°]", "Se1": "1 Se at 2.37 Å and 2 Rh at 2.47 and 2.50 Å", "Se2": "1 Se at 2.37 Å and 1 Rh at 2.45 Å (Se–Se–Rh 110°)"}, "lowest_mixture_of_other_formulas": [{"formula": "Rh3Se8", "space_group": "R-3", "share_of_atoms": 0.733, "formation_energy_eV_per_atom": -0.474, "structure_is_from": "the Materials Project"}, {"formula": "Se", "share_of_atoms": 0.267}], "energy_above_that_mixture_meV_per_atom": 75}, "notes_on_the_results": {"notes": ["Through its 6 Se, Rh shares corners with 4 Rh (Rh–Se–Rh 115°).", "The strongest bonds, judged by their lengths, form layers, and the shortest contact between those is Se–Se at 3.45 Å.", "No lower state came from starting with parallel or opposed spins."]}, "run_times": {"relaxation_and_ground_state": ["The learned potential PET-MAD, first guess at the structure, which DFT may not use (10 atoms): 13 s on 4 vCPUs (AMD EPYC).", "r²SCAN+rVV10 single point, 3 runs (10 atoms): from 14 s (144 k-points, light settings) to 20 s (48 k-points, spin-polarised) on 4 vCPUs, summing to 48 s.", "r²SCAN+rVV10 single point, 8 runs (spin-polarised, light settings): from 9 s (10 atoms, 144 k-points) to 21 s (20 atoms, 72 k-points) on 16 vCPUs, summing to 1.9 min.", "r²SCAN+rVV10 relaxation, 3 runs (10 atoms): from 8 s (160 k-points, 2 steps) to 18 s (160 k-points, 9 steps) on 16 vCPUs (AMD EPYC), summing to 40 s.", "r²SCAN+rVV10 single point with band energies (10 atoms, 210 k-points, bands at 286 k-points): 11 s on 16 vCPUs (AMD EPYC).", "Together these used 49 vCPU-minutes."]}}